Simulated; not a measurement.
{"formula": "PdPt3Ge2", "space_group": "Pmc2_1", "property": "optical response and colour of a metal", "method": {"name": "r²SCAN", "program": "dft", "known_error": "In our tests on 21 metals, its reflectance near 633 nm missed the measured one by 4 percentage points in the median, but by 19 to 28 in copper, TiN and AuAl₂, and in an earlier test by 38 in VN."}, "notes": ["The spectrum is that of independent particles, without local fields or spin–orbit coupling. The free electrons' damping isn't calculated, but taken as 0.1 eV. The transitions between bands are smeared by 0.1 eV, and their lifetimes, which would smooth peaks and dips, are left out.", "A reflectance is a flat surface's at normal incidence, and the colour is that of its mirror reflection in daylight. They and ε are means over polarisations. The film is free-standing and has that mean ε, and the sunlight is AM1.5G. The sphere is far smaller than the wavelength, and a value for a range is a mean over photon energy.", "The lowest plasmon is taken as the first energy at which ε₁ rises through zero with an ε₂ under 2, or under 5 if that zero is sharp. The strongest peak of energy loss can lie far higher. Over 8 eV ε₁ often grazes zero, so the plasmon can be many eV wide, and another zero could have counted. Its energy hasn't been tested against measurement."], "structure": {"cell": {"a": 3.736, "b": 7.592, "c": 6.576}, "sites": [["Pd", "2a", 0, 0.0853, 0], ["Pt", "2a", 0, 0.3345, 0.4077], ["Pt", "2b", 0.5, 0.17, 0.6715], ["Pt", "2b", 0.5, 0.3925, 0.0703], ["Ge", "2a", 0, 0.3663, 0.7918], ["Ge", "2b", 0.5, 0.1297, 0.2937]], "relaxed_in": "r²SCAN", "starting_structure": "a calculated one from the Alexandria database"}, "values": {"unscreened_plasma_energy_of_free_electrons_eV": 3.82, "least_unscreened_plasma_energy_over_polarisations_eV": 2.81, "polarisation_of_plasmon_and_onset": "along a", "lowest_plasmon_eV": 17.52, "interband_onset_eV": null, "reflectance_percent": {"450 nm": 49, "550 nm": 54, "633 nm": 56, "650 nm": 57}, "permittivity_at_633_nm": {"ε1": -0.31, "ε2": 23}, "interband_ε2": {"0.5 eV": 30, "0.75 eV": 25, "1 eV": 34, "1.25 eV": 30, "1.5 eV": 29, "2 eV": 22, "3 eV": 14, "5 eV": 9.0}, "plasmonic_quality_−ε1/ε2_at_633_nm": 0.01, "colour_CIELAB": {"L*": 78, "a*": 0, "b*": 4, "C*": 4}, "sunlight_absorbed_by_an_opaque_piece_percent": 44, "daylight_through_a_10_nm_film_percent": 22, "width_of_hyperbolic_range_eV": 0.08, "absorption_of_a_small_sphere_in_water_um2_per_um3": {"400 to 700 nm": 15, "700 to 1350 nm": 4.5}, "mean_interband_ε2_from_800_to_2500_nm": 29}, "ground_state": {"method": "r²SCAN", "program": "dft", "energy_above_hull_meV_per_atom": 35, "magnetic_order": "none"}, "notes_on_the_results": {"notes": ["The free electrons' plasma energy is 3.82 eV (4.5 along a, 2.8 along b and 4.0 along c). The plasmon is given for light polarised along a, where the crystal conducts best. That polarisation's ε₁ first rises through zero at 0.98 eV, but with an ε₂ of 19 that is too damped to count as a plasmon. The lowest zero that is sharp, or has little loss, is the plasmon at 17.52 eV.", "Up to 8 eV, the mean ε₂ of the transitions between bands has a local peak of 34 at 1.0 eV. For light polarised along a, the ε₂ of the transitions between bands is already over 1 at 0.3 eV, the lowest energy that is looked at, so no onset is given. A clear window, in which it stays under 1 just above the plasmon, is looked for only where the plasmon lies under 5 eV.", "At 633 nm, by axis, ε is −3.3 + 24i along a, −1.3 + 24i along b and 3.7 + 22i along c. Depending on the polarisation, it reflects 59% along a, 57% along b and 53% along c, a contrast of 6 points.", "The absorption of a small sphere of it in water has no strong, clear peak between 0.5 and 5 eV, but rises to 50 μm² per μm³ by 5 eV. The sphere's plasmon needs ε₁ near −3.5 and a small ε₂.", "From 0.65 eV to 0.73 eV the crystal is hyperbolic: ε₁ is negative for one polarisation and positive for another, and in both larger in size than ε₂. The loss matters least at 0.68 eV, where ε is −35 + 25i along a, 36 + 35i along b and −0.35 + 22i along c. Its lower end is set by the positive ε₁, and just beyond it ε is 32 + 32i along b. Its upper end is set by the positive ε₁, and just beyond it ε is 40 + 41i along b."]}, "run_times": {"this_property": ["r²SCAN single point with independent-particle optics (12 atoms, 320 k-points, 160-point k-mesh for the optics, 199 bands, k·p interpolation between the k-points): 3.0 min on 4 vCPUs (AMD EPYC)."]}}